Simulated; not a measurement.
{"material": "amorphous P₀.₈Sc₀.₂O₂.₃ on GaN", "family": "amorphous insulators on GaN and silicon carbide", "design": {"channel": "GaN", "host": "P", "guest": "Sc", "share": 0.2, "nitrogen": 0}, "what": "one periodic stack of amorphous P₀.₈Sc₀.₂O₂.₃ and GaN(0001), with two interfaces", "formula": "Ga120Sc7H18N120O87P27", "method": "Quenched from the melt with the learned potential PET-MAD, and partly relaxed in r²SCAN with the channel's inner planes held. The barriers use this stack's line-up, HSE06 edges for the channel, and dielectric-dependent PBE0 edges for the vibrating glass. The channel is two mirrored halves, whose backs are capped with hydrogen and face each other across a gap.", "check_against_measurements": {"summary": "Barriers for holes were compared with 18 photoemission values from three groups, mostly of simple oxides on GaN. A change of insulator within one group's values was 0.63 eV off, against 1.03 eV for predicting no change, but among the metal oxides alone it was hardly better than predicting no change. Barriers for electrons failed the same check (1.6 eV off, no better than no change), and oxynitrides, the interface's own dipole and the other properties are unchecked.", "properties": {"barrier for holes": {"bar": "missed, with an error in a change of 0.63 eV, where 0.5 was allowed and predicting no change gives 1.03", "least_change_taken_as_resolved": "0.65 eV"}}, "failed": {"barrier for electrons": "an error in a change of 1.63 eV, against a bar of 0.50 and 1.60 for predicting no change"}}, "known_limit": "Against 12 measured cases on GaN and SiC, ten of this method's conduction edges were within about 0.8 eV, as often high as low. MgO's was about 3 eV too low, and that of an oxide of Al and Ti 1.5 eV too high. So a change in the barrier for electrons between insulators was no better than predicting none.", "caveats": ["By our own rule, a cell is partly crystallised if its cations' strongest Bragg peak is over half a perfect crystal's. Glassy ones have 0.15 to 0.4 of it, and some lie between.", "The hybrid's gaps of these glasses can miss those of real films by about 2 eV either way. Silica's is 9.9 eV against a measured 8.9 (Afanas'ev and Stesmans, 2000), and MgO's barriers on GaN are 2.3 eV for holes and 0.1 for electrons, against a measured 1.2 and 2.8 (Supardan and colleagues, 2019)."], "quench_ps": 13.8, "partly_crystallised": false, "strongest_bragg_peak_of_the_cations": 0.247, "barriers_ev": {"electrons": 4.25, "holes": 1.451}, "r2scan_gap_at_one_k_point_ev": 0.105, "largest_force_left_ev_angstrom": 0.482, "structure_from_learned_potential": {"lattice_angstrom": [[9.567, 5.524, 0.0], [-9.567, 5.524, 0.0], [0.0, 0.0, 47.331]], "sites_fractional": [["Ga", 0.9995, 0.4988, 0.5924], ["Ga", 0.1669, 0.8313, 0.5937], ["Ga", 0.9994, 0.9983, 0.5909], ["Ga", 0.1673, 0.3329, 0.5921], ["Ga", 0.3368, 0.6642, 0.5928], ["Ga", 0.3354, 0.1657, 0.5915], ["Ga", 0.5003, 0.4962, 0.5916], ["Ga", 0.6695, 0.8298, 0.5897], ["Ga", 0.4992, 0.9898, 0.5981], ["Ga", 0.6649, 0.3307, 0.5916], ["Ga", 0.8323, 0.6641, 0.5913], ["Ga", 0.833, 0.1654, 0.5987], ["N", 0.1697, 0.6659, 0.5798], ["N", 0.3351, 0.9967, 0.581], ["N", 0.1677, 0.1653, 0.5792], ["N", 0.3348, 0.4983, 0.5791], ["N", 0.5017, 0.8319, 0.5794], ["N", 0.4998, 0.3309, 0.5773], ["N", 0.6664, 0.6613, 0.5781], ["N", 0.8352, 0.0036, 0.5794], ["N", 0.665, 0.1616, 0.5819], ["N", 0.8321, 0.4964, 0.5786], ["N", 0.0008, 0.8325, 0.5787], ["N", 0.9983, 0.3315, 0.5798], ["Ga", 0.1671, 0.6666, 0.5383], ["Ga", 0.3343, 0.9992, 0.5389], ["Ga", 0.1672, 0.1668, 0.5378], ["Ga", 0.3336, 0.5, 0.5379], ["Ga", 0.4997, 0.8341, 0.5382], ["Ga", 0.5003, 0.3331, 0.5371], ["Ga", 0.6666, 0.6655, 0.5372], ["Ga", 0.8339, 0.0023, 0.5382], ["Ga", 0.6666, 0.1648, 0.5397], ["Ga", 0.833, 0.499, 0.5377], ["Ga", 0.0005, 0.8334, 0.5377], ["Ga", 0.9987, 0.3324, 0.5386], ["N", 0.0, 0.5, 0.5244], ["N", 0.1667, 0.8333, 0.5244], ["N", 0.0, 0.0, 0.5244], ["N", 0.1667, 0.3333, 0.5244], ["N", 0.3333, 0.6667, 0.5244], ["N", 0.3333, 0.1667, 0.5244], ["N", 0.5, 0.5, 0.5244], ["N", 0.6667, 0.8333, 0.5244], ["N", 0.5, 0.0, 0.5244], ["N", 0.6667, 0.3333, 0.5244], ["N", 0.8333, 0.6667, 0.5244], ["N", 0.8333, 0.1667, 0.5244], ["Ga", 0.0, 0.5, 0.483], ["Ga", 0.1667, 0.8333, 0.483], ["Ga", 0.0, 0.0, 0.483], ["Ga", 0.1667, 0.3333, 0.483], ["Ga", 0.3333, 0.6667, 0.483], ["Ga", 0.3333, 0.1667, 0.483], ["Ga", 0.5, 0.5, 0.483], ["Ga", 0.6667, 0.8333, 0.483], ["Ga", 0.5, 0.0, 0.483], ["Ga", 0.6667, 0.3333, 0.483], ["Ga", 0.8333, 0.6667, 0.483], ["Ga", 0.8333, 0.1667, 0.483], ["N", 0.1667, 0.6667, 0.4695], ["N", 0.3333, 1.0, 0.4695], ["N", 0.1667, 0.1667, 0.4695], ["N", 0.3333, 0.5, 0.4695], ["N", 0.5, 0.8333, 0.4695], ["N", 0.5, 0.3333, 0.4695], ["N", 0.6667, 0.6667, 0.4695], ["N", 0.8333, 1.0, 0.4695], ["N", 0.6667, 0.1667, 0.4695], ["N", 0.8333, 0.5, 0.4695], ["N", 0.0, 0.8333, 0.4695], ["N", 1.0, 0.3333, 0.4695], ["Ga", 0.1667, 0.6667, 0.4282], ["Ga", 0.3333, 1.0, 0.4282], ["Ga", 0.1667, 0.1667, 0.4282], ["Ga", 0.3333, 0.5, 0.4282], ["Ga", 0.5, 0.8333, 0.4282], ["Ga", 0.5, 0.3333, 0.4282], ["Ga", 0.6667, 0.6667, 0.4282], ["Ga", 0.8333, 1.0, 0.4282], ["Ga", 0.6667, 0.1667, 0.4282], ["Ga", 0.8333, 0.5, 0.4282], ["Ga", 0.0, 0.8333, 0.4282], ["Ga", 1.0, 0.3333, 0.4282], ["N", 0.0, 0.5, 0.4147], ["N", 0.1667, 0.8333, 0.4147], ["N", 0.0, 0.0, 0.4147], ["N", 0.1667, 0.3333, 0.4147], ["N", 0.3333, 0.6667, 0.4147], ["N", 0.3333, 0.1667, 0.4147], ["N", 0.5, 0.5, 0.4147], ["N", 0.6667, 0.8333, 0.4147], ["N", 0.5, 0.0, 0.4147], ["N", 0.6667, 0.3333, 0.4147], ["N", 0.8333, 0.6667, 0.4147], ["N", 0.8333, 0.1667, 0.4147], ["Ga", 0.0, 0.5, 0.3733], ["Ga", 0.1667, 0.8333, 0.3733], ["Ga", 0.0, 0.0, 0.3733], ["Ga", 0.1667, 0.3333, 0.3733], ["Ga", 0.3333, 0.6667, 0.3733], ["Ga", 0.3333, 0.1667, 0.3733], ["Ga", 0.5, 0.5, 0.3733], ["Ga", 0.6667, 0.8333, 0.3733], ["Ga", 0.5, 0.0, 0.3733], ["Ga", 0.6667, 0.3333, 0.3733], ["Ga", 0.8333, 0.6667, 0.3733], ["Ga", 0.8333, 0.1667, 0.3733], ["N", 0.1667, 0.6667, 0.3598], ["N", 0.3333, 1.0, 0.3598], ["N", 0.1667, 0.1667, 0.3598], ["N", 0.3333, 0.5, 0.3598], ["N", 0.5, 0.8333, 0.3598], ["N", 0.5, 0.3333, 0.3598], ["N", 0.6667, 0.6667, 0.3598], ["N", 0.8333, 1.0, 0.3598], ["N", 0.6667, 0.1667, 0.3598], ["N", 0.8333, 0.5, 0.3598], ["N", 0.0, 0.8333, 0.3598], ["N", 1.0, 0.3333, 0.3598], ["H", 0.3333, 1.0, 0.3382], ["H", 0.1667, 0.1667, 0.3382], ["H", 0.3333, 0.5, 0.3382], ["H", 0.5, 0.8333, 0.3382], ["H", 0.6667, 0.6667, 0.3382], ["H", 0.6667, 0.1667, 0.3382], ["H", 0.8333, 0.5, 0.3382], ["H", 0.0, 0.8333, 0.3382], ["H", 1.0, 0.3333, 0.3382], ["Ga", 0.0011, 0.498, 0.0031], ["Ga", 0.1649, 0.8271, 0.9973], ["Ga", 0.005, 0.9995, 0.0015], ["Ga", 0.1651, 0.334, 0.0026], ["Ga", 0.3271, 0.6634, 0.0014], ["Ga", 0.3307, 0.1648, 0.0015], ["Ga", 0.4944, 0.4985, 0.0013], ["Ga", 0.6655, 0.8266, 0.0004], ["Ga", 0.5004, 0.0036, 0.0006], ["Ga", 0.666, 0.3367, 0.0007], ["Ga", 0.8383, 0.6661, 0.0029], ["Ga", 0.8331, 0.1649, 0.0014], ["N", 0.1652, 0.6665, 0.0152], ["N", 0.3305, 0.9971, 0.0129], ["N", 0.1666, 0.1686, 0.0147], ["N", 0.3328, 0.5003, 0.0152], ["N", 0.5, 0.8331, 0.0117], ["N", 0.4978, 0.3328, 0.0132], ["N", 0.6668, 0.6618, 0.0137], ["N", 0.8323, 0.9945, 0.0125], ["N", 0.668, 0.1705, 0.0137], ["N", 0.8332, 0.4971, 0.0145], ["N", 0.0026, 0.8321, 0.014], ["N", 0.9962, 0.3282, 0.0154], ["Ga", 0.1667, 0.6676, 0.0555], ["Ga", 0.3321, 0.9986, 0.0545], ["Ga", 0.1668, 0.1672, 0.0556], ["Ga", 0.3332, 0.5001, 0.0557], ["Ga", 0.4997, 0.8333, 0.0545], ["Ga", 0.4997, 0.3332, 0.055], ["Ga", 0.6667, 0.6659, 0.0553], ["Ga", 0.8336, 0.9993, 0.0548], ["Ga", 0.6671, 0.1676, 0.0551], ["Ga", 0.8334, 0.4992, 0.0556], ["Ga", 0.0016, 0.8333, 0.0551], ["Ga", 0.9995, 0.3326, 0.0559], ["N", 0.0, 0.5, 0.0684], ["N", 0.1667, 0.8333, 0.0684], ["N", 0.0, 0.0, 0.0684], ["N", 0.1667, 0.3333, 0.0684], ["N", 0.3333, 0.6667, 0.0684], ["N", 0.3333, 0.1667, 0.0684], ["N", 0.5, 0.5, 0.0684], ["N", 0.6667, 0.8333, 0.0684], ["N", 0.5, 0.0, 0.0684], ["N", 0.6667, 0.3333, 0.0684], ["N", 0.8333, 0.6667, 0.0684], ["N", 0.8333, 0.1667, 0.0684], ["Ga", 0.0, 0.5, 0.1097], ["Ga", 0.1667, 0.8333, 0.1097], ["Ga", 0.0, 0.0, 0.1097], ["Ga", 0.1667, 0.3333, 0.1097], ["Ga", 0.3333, 0.6667, 0.1097], ["Ga", 0.3333, 0.1667, 0.1097], ["Ga", 0.5, 0.5, 0.1097], ["Ga", 0.6667, 0.8333, 0.1097], ["Ga", 0.5, 0.0, 0.1097], ["Ga", 0.6667, 0.3333, 0.1097], ["Ga", 0.8333, 0.6667, 0.1097], ["Ga", 0.8333, 0.1667, 0.1097], ["N", 0.1667, 0.6667, 0.1233], ["N", 0.3333, 1.0, 0.1233], ["N", 0.1667, 0.1667, 0.1233], ["N", 0.3333, 0.5, 0.1233], ["N", 0.5, 0.8333, 0.1233], ["N", 0.5, 0.3333, 0.1233], ["N", 0.6667, 0.6667, 0.1233], ["N", 0.8333, 1.0, 0.1233], ["N", 0.6667, 0.1667, 0.1233], ["N", 0.8333, 0.5, 0.1233], ["N", 0.0, 0.8333, 0.1233], ["N", 1.0, 0.3333, 0.1233], ["Ga", 0.1667, 0.6667, 0.1646], ["Ga", 0.3333, 1.0, 0.1646], ["Ga", 0.1667, 0.1667, 0.1646], ["Ga", 0.3333, 0.5, 0.1646], ["Ga", 0.5, 0.8333, 0.1646], ["Ga", 0.5, 0.3333, 0.1646], ["Ga", 0.6667, 0.6667, 0.1646], ["Ga", 0.8333, 1.0, 0.1646], ["Ga", 0.6667, 0.1667, 0.1646], ["Ga", 0.8333, 0.5, 0.1646], ["Ga", 0.0, 0.8333, 0.1646], ["Ga", 1.0, 0.3333, 0.1646], ["N", 0.0, 0.5, 0.1781], ["N", 0.1667, 0.8333, 0.1781], ["N", 0.0, 0.0, 0.1781], ["N", 0.1667, 0.3333, 0.1781], ["N", 0.3333, 0.6667, 0.1781], ["N", 0.3333, 0.1667, 0.1781], ["N", 0.5, 0.5, 0.1781], ["N", 0.6667, 0.8333, 0.1781], ["N", 0.5, 0.0, 0.1781], ["N", 0.6667, 0.3333, 0.1781], ["N", 0.8333, 0.6667, 0.1781], ["N", 0.8333, 0.1667, 0.1781], ["Ga", 0.0, 0.5, 0.2195], ["Ga", 0.1667, 0.8333, 0.2195], ["Ga", 0.0, 0.0, 0.2195], ["Ga", 0.1667, 0.3333, 0.2195], ["Ga", 0.3333, 0.6667, 0.2195], ["Ga", 0.3333, 0.1667, 0.2195], ["Ga", 0.5, 0.5, 0.2195], ["Ga", 0.6667, 0.8333, 0.2195], ["Ga", 0.5, 0.0, 0.2195], ["Ga", 0.6667, 0.3333, 0.2195], ["Ga", 0.8333, 0.6667, 0.2195], ["Ga", 0.8333, 0.1667, 0.2195], ["N", 0.1667, 0.6667, 0.233], ["N", 0.3333, 1.0, 0.233], ["N", 0.1667, 0.1667, 0.233], ["N", 0.3333, 0.5, 0.233], ["N", 0.5, 0.8333, 0.233], ["N", 0.5, 0.3333, 0.233], ["N", 0.6667, 0.6667, 0.233], ["N", 0.8333, 1.0, 0.233], ["N", 0.6667, 0.1667, 0.233], ["N", 0.8333, 0.5, 0.233], ["N", 0.0, 0.8333, 0.233], ["N", 1.0, 0.3333, 0.233], ["H", 0.3333, 1.0, 0.2546], ["H", 0.1667, 0.1667, 0.2546], ["H", 0.3333, 0.5, 0.2546], ["H", 0.5, 0.8333, 0.2546], ["H", 0.6667, 0.6667, 0.2546], ["H", 0.6667, 0.1667, 0.2546], ["H", 0.8333, 0.5, 0.2546], ["H", 0.0, 0.8333, 0.2546], ["H", 1.0, 0.3333, 0.2546], ["P", 0.1528, 0.4901, 0.953], ["Sc", 0.995, 0.9772, 0.9082], ["O", 0.7719, 0.5588, 0.8737], ["O", 0.6307, 0.323, 0.6305], ["P", 0.7553, 0.5331, 0.9453], ["Sc", 0.1589, 0.0087, 0.7143], ["O", 0.4246, 0.0624, 0.8552], ["O", 0.4971, 0.3322, 0.6721], ["O", 0.4149, 0.8894, 0.926], ["P", 0.2296, 0.1909, 0.7688], ["O", 0.7026, 0.3154, 0.8827], ["P", 0.8198, 0.1127, 0.9316], ["O", 0.419, 0.348, 0.9017], ["O", 0.0467, 0.9387, 0.8039], ["O", 0.964, 0.4953, 0.8805], ["O", 0.8938, 0.2295, 0.7785], ["O", 0.872, 0.6661, 0.7185], ["O", 0.1508, 0.4981, 0.9213], ["Sc", 0.059, 0.3744, 0.8873], ["O", 0.8256, 0.1482, 0.9628], ["P", 0.3758, 0.3909, 0.8745], ["O", 0.4234, 0.3308, 0.8513], ["O", 0.059, 0.0009, 0.9644], ["O", 0.2587, 0.188, 0.8027], ["O", 0.2204, 0.224, 0.7142], ["O", 0.0952, 0.4181, 0.6738], ["O", 0.7825, 0.7829, 0.8634], ["O", 0.4018, 0.9066, 0.6338], ["O", 0.9687, 0.6561, 0.6732], ["P", 0.9296, 0.1106, 0.8492], ["O", 0.8527, 0.6612, 0.6302], ["O", 0.4779, 0.5613, 0.8722], ["O", 0.9941, 0.5372, 0.6309], ["O", 0.0261, 0.5584, 0.7153], ["P", 0.0567, 0.3111, 0.6513], ["O", 0.134, 0.8162, 0.7114], ["O", 0.8396, 0.9878, 0.927], ["O", 0.1168, 0.8003, 0.6321], ["O", 0.9713, 0.0557, 0.8742], ["O", 0.8283, 0.4997, 0.921], ["O", 0.3635, 0.488, 0.7151], ["O", 0.2424, 0.8705, 0.8232], ["P", 0.0073, 0.6763, 0.7058], ["O", 0.0377, 0.1773, 0.6693], ["O", 0.2859, 0.6233, 0.9635], ["P", 0.5737, 0.6488, 0.9435], ["O", 0.6643, 0.4025, 0.9621], ["O", 0.1929, 0.0462, 0.8479], ["O", 0.9197, 0.2563, 0.6349], ["O", 0.5881, 0.8167, 0.8701], ["O", 0.9552, 0.7812, 0.894], ["P", 0.6801, 0.911, 0.6463], ["P", 0.1346, 0.0684, 0.8194], ["O", 0.9568, 0.7212, 0.8406], ["O", 0.0192, 0.4862, 0.9646], ["P", 0.9854, 0.6644, 0.6408], ["O", 0.1889, 0.9897, 0.9237], ["O", 0.631, 0.2393, 0.7015], ["O", 0.8056, 0.9641, 0.6676], ["O", 0.9257, 0.2401, 0.8551], ["Sc", 0.0539, 0.7494, 0.7994], ["O", 0.5154, 0.6885, 0.9175], ["O", 0.0212, 0.9527, 0.6801], ["P", 0.1871, 0.0967, 0.9449], ["O", 0.2285, 0.3665, 0.8739], ["O", 0.548, 0.8465, 0.6652], ["Sc", 0.1904, 0.5268, 0.7121], ["O", 0.505, 0.4633, 0.6301], ["O", 0.7221, 0.7311, 0.7491], ["O", 0.0667, 0.3489, 0.7359], ["O", 0.0444, 0.1405, 0.8267], ["O", 0.491, 0.1432, 0.9172], ["O", 0.978, 0.9115, 0.7377], ["P", 0.8191, 0.4592, 0.8877], ["P", 0.3876, 0.7831, 0.652], ["O", 0.1364, 0.1718, 0.9257], ["Sc", 0.2104, 0.8129, 0.9207], ["P", 0.4638, 0.6834, 0.8847], ["P", 0.4998, 0.3282, 0.6396], ["O", 0.2436, 0.0754, 0.7565], ["O", 0.1074, 0.6125, 0.7914], ["P", 0.4988, 0.2355, 0.6983], ["O", 0.4746, 0.5267, 0.9617], ["O", 0.259, 0.6164, 0.7515], ["P", 0.5196, 0.0404, 0.932], ["O", 0.7814, 0.9863, 0.8394], ["O", 0.1479, 0.4124, 0.7861], ["O", 0.0835, 0.1759, 0.7684], ["O", 0.5336, 0.0693, 0.9639], ["O", 0.3304, 0.6786, 0.8848], ["O", 0.6545, 0.7806, 0.9609], ["O", 0.4837, 0.3387, 0.7215], ["P", 0.0322, 0.2964, 0.7657], ["O", 0.9861, 0.005, 0.6299], ["O", 0.3649, 0.1962, 0.6302], ["Sc", 0.4919, 0.2293, 0.8794], ["P", 0.3498, 0.3531, 0.7239], ["O", 0.3404, 0.641, 0.8038], ["P", 0.8814, 0.7187, 0.8661], ["P", 0.9688, 0.021, 0.6609], ["O", 0.2165, 0.8641, 0.8773], ["P", 0.6883, 0.8221, 0.8441], ["O", 0.319, 0.18, 0.9624], ["O", 0.1705, 0.801, 0.9601], ["O", 0.3623, 0.0994, 0.6983], ["O", 0.1781, 0.3453, 0.6309], ["O", 0.9212, 0.7096, 0.7697], ["O", 0.8601, 0.6529, 0.9633], ["P", 0.2739, 0.9467, 0.8504], ["O", 0.1567, 0.3611, 0.9643], ["O", 0.2975, 0.7306, 0.6775], ["O", 0.665, 0.0614, 0.9213], ["O", 0.3389, 0.3418, 0.7594], ["P", 0.8661, 0.7622, 0.7448], ["O", 0.6721, 0.5969, 0.9293], ["O", 0.6253, 0.7377, 0.8196], ["O", 0.3645, 0.6645, 0.6315], ["P", 0.2262, 0.5828, 0.7827], ["O", 0.6811, 0.7983, 0.6283], ["O", 0.6856, 0.0266, 0.6279], ["O", 0.9152, 0.2402, 0.9146]]}, "structure_after_r2scan": {"lattice_angstrom": [[9.567, 5.524, 0.0], [-9.567, 5.524, 0.0], [0.0, 0.0, 47.331]], "sites_fractional": [["Ga", 0.0002, 0.5003, 0.5921], ["Ga", 0.1675, 0.8332, 0.593], ["Ga", 0.9994, 0.9994, 0.5907], ["Ga", 0.1666, 0.335, 0.5928], ["Ga", 0.3371, 0.6671, 0.5925], ["Ga", 0.3352, 0.1678, 0.5916], ["Ga", 0.5003, 0.4978, 0.5916], ["Ga", 0.6697, 0.8314, 0.5898], ["Ga", 0.4989, 0.9927, 0.596], ["Ga", 0.6644, 0.3319, 0.592], ["Ga", 0.8328, 0.6653, 0.5917], ["Ga", 0.8328, 0.1655, 0.5988], ["N", 0.17, 0.6678, 0.5792], ["N", 0.334, 0.9993, 0.5802], ["N", 0.1676, 0.1678, 0.5795], ["N", 0.3345, 0.4996, 0.5793], ["N", 0.5027, 0.8334, 0.5787], ["N", 0.5, 0.3324, 0.5772], ["N", 0.6672, 0.6625, 0.5782], ["N", 0.8355, 0.004, 0.579], ["N", 0.666, 0.1638, 0.5818], ["N", 0.8318, 0.4973, 0.5788], ["N", 0.0004, 0.8335, 0.5786], ["N", 0.9982, 0.3326, 0.5798], ["Ga", 0.1673, 0.6669, 0.5382], ["Ga", 0.3339, 0.9998, 0.5387], ["Ga", 0.1672, 0.1674, 0.5381], ["Ga", 0.3334, 0.5001, 0.5381], ["Ga", 0.4999, 0.834, 0.538], ["Ga", 0.5003, 0.3333, 0.5372], ["Ga", 0.6668, 0.6657, 0.5374], ["Ga", 0.8339, 0.0023, 0.5382], ["Ga", 0.667, 0.1654, 0.5397], ["Ga", 0.8329, 0.4993, 0.5379], ["Ga", 0.0002, 0.8334, 0.5378], ["Ga", 0.9988, 0.3325, 0.5387], ["N", 0.0, 0.5, 0.5244], ["N", 0.1667, 0.8333, 0.5244], ["N", 0.0, 0.0, 0.5244], ["N", 0.1667, 0.3333, 0.5244], ["N", 0.3333, 0.6667, 0.5244], ["N", 0.3333, 0.1667, 0.5244], ["N", 0.5, 0.5, 0.5244], ["N", 0.6667, 0.8333, 0.5244], ["N", 0.5, 0.0, 0.5244], ["N", 0.6667, 0.3333, 0.5244], ["N", 0.8333, 0.6667, 0.5244], ["N", 0.8333, 0.1667, 0.5244], ["Ga", 0.0, 0.5, 0.483], ["Ga", 0.1667, 0.8333, 0.483], ["Ga", 0.0, 0.0, 0.483], ["Ga", 0.1667, 0.3333, 0.483], ["Ga", 0.3333, 0.6667, 0.483], ["Ga", 0.3333, 0.1667, 0.483], ["Ga", 0.5, 0.5, 0.483], ["Ga", 0.6667, 0.8333, 0.483], ["Ga", 0.5, 0.0, 0.483], ["Ga", 0.6667, 0.3333, 0.483], ["Ga", 0.8333, 0.6667, 0.483], ["Ga", 0.8333, 0.1667, 0.483], ["N", 0.1667, 0.6667, 0.4695], ["N", 0.3333, 1.0, 0.4695], ["N", 0.1667, 0.1667, 0.4695], ["N", 0.3333, 0.5, 0.4695], ["N", 0.5, 0.8333, 0.4695], ["N", 0.5, 0.3333, 0.4695], ["N", 0.6667, 0.6667, 0.4695], ["N", 0.8333, 1.0, 0.4695], ["N", 0.6667, 0.1667, 0.4695], ["N", 0.8333, 0.5, 0.4695], ["N", 0.0, 0.8333, 0.4695], ["N", 1.0, 0.3333, 0.4695], ["Ga", 0.1667, 0.6667, 0.4282], ["Ga", 0.3333, 1.0, 0.4282], ["Ga", 0.1667, 0.1667, 0.4282], ["Ga", 0.3333, 0.5, 0.4282], ["Ga", 0.5, 0.8333, 0.4282], ["Ga", 0.5, 0.3333, 0.4282], ["Ga", 0.6667, 0.6667, 0.4282], ["Ga", 0.8333, 1.0, 0.4282], ["Ga", 0.6667, 0.1667, 0.4282], ["Ga", 0.8333, 0.5, 0.4282], ["Ga", 0.0, 0.8333, 0.4282], ["Ga", 1.0, 0.3333, 0.4282], ["N", 0.0, 0.5, 0.4147], ["N", 0.1667, 0.8333, 0.4147], ["N", 0.0, 0.0, 0.4147], ["N", 0.1667, 0.3333, 0.4147], ["N", 0.3333, 0.6667, 0.4147], ["N", 0.3333, 0.1667, 0.4147], ["N", 0.5, 0.5, 0.4147], ["N", 0.6667, 0.8333, 0.4147], ["N", 0.5, 0.0, 0.4147], ["N", 0.6667, 0.3333, 0.4147], ["N", 0.8333, 0.6667, 0.4147], ["N", 0.8333, 0.1667, 0.4147], ["Ga", 0.0, 0.5, 0.3733], ["Ga", 0.1667, 0.8333, 0.3733], ["Ga", 0.0, 0.0, 0.3733], ["Ga", 0.1667, 0.3333, 0.3733], ["Ga", 0.3333, 0.6667, 0.3733], ["Ga", 0.3333, 0.1667, 0.3733], ["Ga", 0.5, 0.5, 0.3733], ["Ga", 0.6667, 0.8333, 0.3733], ["Ga", 0.5, 0.0, 0.3733], ["Ga", 0.6667, 0.3333, 0.3733], ["Ga", 0.8333, 0.6667, 0.3733], ["Ga", 0.8333, 0.1667, 0.3733], ["N", 0.1667, 0.6667, 0.3598], ["N", 0.3333, 1.0, 0.3598], ["N", 0.1667, 0.1667, 0.3598], ["N", 0.3333, 0.5, 0.3598], ["N", 0.5, 0.8333, 0.3598], ["N", 0.5, 0.3333, 0.3598], ["N", 0.6667, 0.6667, 0.3598], ["N", 0.8333, 1.0, 0.3598], ["N", 0.6667, 0.1667, 0.3598], ["N", 0.8333, 0.5, 0.3598], ["N", 0.0, 0.8333, 0.3598], ["N", 1.0, 0.3333, 0.3598], ["H", 0.3333, 1.0, 0.3382], ["H", 0.1667, 0.1667, 0.3382], ["H", 0.3333, 0.5, 0.3382], ["H", 0.5, 0.8333, 0.3382], ["H", 0.6667, 0.6667, 0.3382], ["H", 0.6667, 0.1667, 0.3382], ["H", 0.8333, 0.5, 0.3382], ["H", 0.0, 0.8333, 0.3382], ["H", 1.0, 0.3333, 0.3382], ["Ga", 0.0011, 0.5008, 0.0027], ["Ga", 0.1664, 0.8301, 0.997], ["Ga", 0.0054, 0.002, 0.0003], ["Ga", 0.1647, 0.3374, 0.0014], ["Ga", 0.3273, 0.6659, 0.0008], ["Ga", 0.3307, 0.167, 0.001], ["Ga", 0.4943, 0.5005, 0.0011], ["Ga", 0.6648, 0.8288, 0.9996], ["Ga", 0.5, 0.0065, 0.0001], ["Ga", 0.6658, 0.3389, 0.0], ["Ga", 0.8385, 0.6688, 0.0022], ["Ga", 0.8327, 0.1692, 0.0006], ["N", 0.1658, 0.6689, 0.0151], ["N", 0.3309, 0.0001, 0.013], ["N", 0.1662, 0.1714, 0.014], ["N", 0.3324, 0.5023, 0.0149], ["N", 0.5, 0.8358, 0.0114], ["N", 0.4978, 0.3349, 0.013], ["N", 0.6669, 0.6645, 0.0134], ["N", 0.8324, 0.998, 0.0114], ["N", 0.6675, 0.1728, 0.0136], ["N", 0.8331, 0.4997, 0.0142], ["N", 0.0029, 0.835, 0.0136], ["N", 0.9966, 0.3311, 0.0151], ["Ga", 0.1668, 0.6679, 0.0554], ["Ga", 0.3321, 0.999, 0.0544], ["Ga", 0.1666, 0.1677, 0.0552], ["Ga", 0.3328, 0.5002, 0.0555], ["Ga", 0.4996, 0.8336, 0.0543], ["Ga", 0.4997, 0.3333, 0.0549], ["Ga", 0.6667, 0.6662, 0.0551], ["Ga", 0.8336, 0.9998, 0.0543], ["Ga", 0.667, 0.1679, 0.0549], ["Ga", 0.8334, 0.4995, 0.0554], ["Ga", 0.0017, 0.8337, 0.0548], ["Ga", 0.9997, 0.333, 0.0556], ["N", 0.0, 0.5, 0.0684], ["N", 0.1667, 0.8333, 0.0684], ["N", 0.0, 0.0, 0.0684], ["N", 0.1667, 0.3333, 0.0684], ["N", 0.3333, 0.6667, 0.0684], ["N", 0.3333, 0.1667, 0.0684], ["N", 0.5, 0.5, 0.0684], ["N", 0.6667, 0.8333, 0.0684], ["N", 0.5, 0.0, 0.0684], ["N", 0.6667, 0.3333, 0.0684], ["N", 0.8333, 0.6667, 0.0684], ["N", 0.8333, 0.1667, 0.0684], ["Ga", 0.0, 0.5, 0.1097], ["Ga", 0.1667, 0.8333, 0.1097], ["Ga", 0.0, 0.0, 0.1097], ["Ga", 0.1667, 0.3333, 0.1097], ["Ga", 0.3333, 0.6667, 0.1097], ["Ga", 0.3333, 0.1667, 0.1097], ["Ga", 0.5, 0.5, 0.1097], ["Ga", 0.6667, 0.8333, 0.1097], ["Ga", 0.5, 0.0, 0.1097], ["Ga", 0.6667, 0.3333, 0.1097], ["Ga", 0.8333, 0.6667, 0.1097], ["Ga", 0.8333, 0.1667, 0.1097], ["N", 0.1667, 0.6667, 0.1233], ["N", 0.3333, 1.0, 0.1233], ["N", 0.1667, 0.1667, 0.1233], ["N", 0.3333, 0.5, 0.1233], ["N", 0.5, 0.8333, 0.1233], ["N", 0.5, 0.3333, 0.1233], ["N", 0.6667, 0.6667, 0.1233], ["N", 0.8333, 1.0, 0.1233], ["N", 0.6667, 0.1667, 0.1233], ["N", 0.8333, 0.5, 0.1233], ["N", 0.0, 0.8333, 0.1233], ["N", 1.0, 0.3333, 0.1233], ["Ga", 0.1667, 0.6667, 0.1646], ["Ga", 0.3333, 1.0, 0.1646], ["Ga", 0.1667, 0.1667, 0.1646], ["Ga", 0.3333, 0.5, 0.1646], ["Ga", 0.5, 0.8333, 0.1646], ["Ga", 0.5, 0.3333, 0.1646], ["Ga", 0.6667, 0.6667, 0.1646], ["Ga", 0.8333, 1.0, 0.1646], ["Ga", 0.6667, 0.1667, 0.1646], ["Ga", 0.8333, 0.5, 0.1646], ["Ga", 0.0, 0.8333, 0.1646], ["Ga", 1.0, 0.3333, 0.1646], ["N", 0.0, 0.5, 0.1781], ["N", 0.1667, 0.8333, 0.1781], ["N", 0.0, 0.0, 0.1781], ["N", 0.1667, 0.3333, 0.1781], ["N", 0.3333, 0.6667, 0.1781], ["N", 0.3333, 0.1667, 0.1781], ["N", 0.5, 0.5, 0.1781], ["N", 0.6667, 0.8333, 0.1781], ["N", 0.5, 0.0, 0.1781], ["N", 0.6667, 0.3333, 0.1781], ["N", 0.8333, 0.6667, 0.1781], ["N", 0.8333, 0.1667, 0.1781], ["Ga", 0.0, 0.5, 0.2195], ["Ga", 0.1667, 0.8333, 0.2195], ["Ga", 0.0, 0.0, 0.2195], ["Ga", 0.1667, 0.3333, 0.2195], ["Ga", 0.3333, 0.6667, 0.2195], ["Ga", 0.3333, 0.1667, 0.2195], ["Ga", 0.5, 0.5, 0.2195], ["Ga", 0.6667, 0.8333, 0.2195], ["Ga", 0.5, 0.0, 0.2195], ["Ga", 0.6667, 0.3333, 0.2195], ["Ga", 0.8333, 0.6667, 0.2195], ["Ga", 0.8333, 0.1667, 0.2195], ["N", 0.1667, 0.6667, 0.233], ["N", 0.3333, 1.0, 0.233], ["N", 0.1667, 0.1667, 0.233], ["N", 0.3333, 0.5, 0.233], ["N", 0.5, 0.8333, 0.233], ["N", 0.5, 0.3333, 0.233], ["N", 0.6667, 0.6667, 0.233], ["N", 0.8333, 1.0, 0.233], ["N", 0.6667, 0.1667, 0.233], ["N", 0.8333, 0.5, 0.233], ["N", 0.0, 0.8333, 0.233], ["N", 1.0, 0.3333, 0.233], ["H", 0.3333, 1.0, 0.2546], ["H", 0.1667, 0.1667, 0.2546], ["H", 0.3333, 0.5, 0.2546], ["H", 0.5, 0.8333, 0.2546], ["H", 0.6667, 0.6667, 0.2546], ["H", 0.6667, 0.1667, 0.2546], ["H", 0.8333, 0.5, 0.2546], ["H", 0.0, 0.8333, 0.2546], ["H", 1.0, 0.3333, 0.2546], ["P", 0.1525, 0.4996, 0.9524], ["Sc", 0.986, 0.9889, 0.9098], ["O", 0.7572, 0.5687, 0.8734], ["O", 0.627, 0.3248, 0.6307], ["P", 0.752, 0.5383, 0.9449], ["Sc", 0.1644, 0.0125, 0.7142], ["O", 0.4056, 0.0599, 0.8582], ["O", 0.4931, 0.337, 0.6727], ["O", 0.4213, 0.9107, 0.9228], ["P", 0.2144, 0.1807, 0.7704], ["O", 0.6969, 0.327, 0.8804], ["P", 0.8241, 0.1399, 0.9316], ["O", 0.4187, 0.3616, 0.901], ["O", 0.0296, 0.9308, 0.8051], ["O", 0.9561, 0.5121, 0.8785], ["O", 0.8264, 0.1254, 0.7747], ["O", 0.8739, 0.6754, 0.7164], ["O", 0.1471, 0.5105, 0.9208], ["Sc", 0.0602, 0.3996, 0.8845], ["O", 0.829, 0.187, 0.9621], ["P", 0.3682, 0.3984, 0.874], ["O", 0.4108, 0.3341, 0.8507], ["O", 0.0566, 0.0031, 0.9629], ["O", 0.2401, 0.1784, 0.8044], ["O", 0.2127, 0.224, 0.7148], ["O", 0.087, 0.415, 0.6757], ["O", 0.7673, 0.7857, 0.8551], ["O", 0.4133, 0.9229, 0.6314], ["O", 0.9809, 0.6587, 0.6732], ["P", 0.9145, 0.1171, 0.8503], ["O", 0.8569, 0.6628, 0.6306], ["O", 0.4665, 0.569, 0.8706], ["O", 0.0024, 0.544, 0.6302], ["O", 0.0191, 0.5587, 0.7168], ["P", 0.0518, 0.3133, 0.6521], ["O", 0.1381, 0.8191, 0.712], ["O", 0.8403, 0.0116, 0.9301], ["O", 0.1196, 0.8063, 0.6313], ["O", 0.9441, 0.0565, 0.8761], ["O", 0.8223, 0.5069, 0.9198], ["O", 0.3399, 0.4852, 0.7184], ["O", 0.2355, 0.8753, 0.824], ["P", 0.0107, 0.681, 0.706], ["O", 0.0317, 0.1768, 0.6691], ["O", 0.2885, 0.6309, 0.9627], ["P", 0.5669, 0.6487, 0.9435], ["O", 0.6638, 0.4073, 0.9617], ["O", 0.1724, 0.0385, 0.8499], ["O", 0.9185, 0.2638, 0.6348], ["O", 0.5839, 0.8254, 0.8728], ["O", 0.9306, 0.7983, 0.8919], ["P", 0.6822, 0.9093, 0.6464], ["P", 0.1148, 0.0594, 0.821], ["O", 0.9476, 0.7197, 0.8408], ["O", 0.021, 0.4983, 0.9643], ["P", 0.992, 0.6692, 0.6408], ["O", 0.1885, 0.994, 0.9224], ["O", 0.6412, 0.2721, 0.7041], ["O", 0.8059, 0.9546, 0.6682], ["O", 0.924, 0.2545, 0.8542], ["Sc", 0.0456, 0.7419, 0.8005], ["O", 0.5034, 0.6827, 0.9178], ["O", 0.034, 0.9589, 0.6785], ["P", 0.1884, 0.0995, 0.9441], ["O", 0.2197, 0.3697, 0.8748], ["O", 0.5487, 0.8533, 0.6646], ["Sc", 0.1433, 0.4774, 0.7192], ["O", 0.5034, 0.4658, 0.63], ["O", 0.7278, 0.73, 0.7499], ["O", 0.0056, 0.2974, 0.7374], ["O", 0.0247, 0.1306, 0.8281], ["O", 0.4938, 0.1653, 0.918], ["O", 0.977, 0.9179, 0.7357], ["P", 0.8103, 0.4713, 0.8863], ["P", 0.39, 0.7987, 0.6507], ["O", 0.1418, 0.1799, 0.9254], ["Sc", 0.2146, 0.818, 0.9201], ["P", 0.4559, 0.6887, 0.8852], ["P", 0.4972, 0.3312, 0.6403], ["O", 0.2402, 0.0736, 0.7576], ["O", 0.0697, 0.5828, 0.7991], ["P", 0.5025, 0.2528, 0.7004], ["O", 0.4703, 0.5265, 0.9619], ["O", 0.2036, 0.5488, 0.7602], ["P", 0.5224, 0.0595, 0.9314], ["O", 0.7628, 0.0016, 0.8403], ["O", 0.0382, 0.3463, 0.7901], ["O", 0.0647, 0.1528, 0.7688], ["O", 0.5308, 0.0751, 0.9636], ["O", 0.3231, 0.686, 0.8852], ["O", 0.6496, 0.7826, 0.9602], ["O", 0.4762, 0.3529, 0.7226], ["P", 0.9668, 0.2309, 0.7664], ["O", 0.9816, 0.0088, 0.6294], ["O", 0.3626, 0.2001, 0.6303], ["Sc", 0.4845, 0.2376, 0.8788], ["P", 0.3363, 0.3537, 0.7264], ["O", 0.2563, 0.5263, 0.8134], ["P", 0.8652, 0.7274, 0.8642], ["P", 0.9697, 0.0214, 0.6608], ["O", 0.1943, 0.8519, 0.8776], ["P", 0.6661, 0.8371, 0.8429], ["O", 0.3188, 0.1803, 0.962], ["O", 0.1769, 0.8102, 0.9599], ["O", 0.3716, 0.1119, 0.7002], ["O", 0.1743, 0.3515, 0.6316], ["O", 0.9408, 0.7187, 0.7669], ["O", 0.858, 0.6594, 0.9624], ["P", 0.2568, 0.9436, 0.852], ["O", 0.155, 0.369, 0.9632], ["O", 0.294, 0.7599, 0.6744], ["O", 0.67, 0.0877, 0.9205], ["O", 0.3185, 0.3344, 0.7614], ["P", 0.8726, 0.7682, 0.7439], ["O", 0.6661, 0.5992, 0.929], ["O", 0.579, 0.7649, 0.8191], ["O", 0.3649, 0.6764, 0.6308], ["P", 0.158, 0.513, 0.7908], ["O", 0.6772, 0.7939, 0.6281], ["O", 0.6976, 0.0273, 0.6276], ["O", 0.9201, 0.2582, 0.9127]]}, "definitions": "The barrier for holes is the channel's valence edge less the insulator's, and that for electrons is the insulator's conduction edge less the channel's. By our own rule, the glass's valence edge passes over one filled level for every 20 anions, which in oxides usually puts it 0.2 to 0.7 eV under the highest, and with nitrogen can put it further. Its conduction edge passes over up to as many empty levels that are spread over fewer than ten atoms.", "run_times": ["r²SCAN and HSE06 on the channel's crystal (4 atoms): 11 s on 16 vCPUs (Intel Xeon).", "melt, quench and vibrations of the glass with PET-MAD, 6 runs (112 atoms): 2,142 to 3,061 s each on 4 vCPUs (AMD EPYC).", "r²SCAN relaxation of the glass in the DFT code, 5 runs (112 atoms): 196 to 743 s each on 16 vCPUs (AMD EPYC, Intel Xeon).", "levels of the glass in the DFT code, once with HSE06 and twice with dielectric-dependent PBE0, 5 runs (112 atoms): 290 to 446 s each on 16 vCPUs (AMD EPYC, Intel Xeon).", "r²SCAN relaxation of the glass in the DFT code, with no result: 1,686 s on 16 vCPUs (Intel Xeon).", "melt and quench of the insulator on the channel with PET-MAD, 10 runs (289 atoms): 898 to 2,564 s each on 16 vCPUs (AMD EPYC, Intel Xeon).", "r²SCAN relaxation of the stack in the DFT code, 10 runs (379 atoms): 426 to 1,773 s each on 16 vCPUs (AMD EPYC, Intel Xeon)."]}